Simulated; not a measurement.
{"formula": "AgVF6", "space_group": "P4_2/mcm", "property": "surface energy and band edges", "of": {"face": "(0 0 1)", "termination": "half a plane of Ag, with 2 F at 1.03 Å beneath it as cut"}, "method": {"name": "r²SCAN on a slab", "program": "dft"}, "notes": ["The cut leaves half of one plane on each side, and a face that ends in a whole plane can have very different values.", "The cut breaks 8.7 Ag–F (2.35 Å) bonds per nm², besides 8.7 Ag–F (2.79 Å) contacts, for the two new faces together.", "The slab is bare and stoichiometric. A learned potential (PET-OMat) chose its cut and starting positions, from which r²SCAN relaxed it, with its middle held.", "The remaining notes are on the crystal's structure and ground state.", "r²SCAN puts Cu's and Ag's filled d levels too high, so such a compound's gap is typically 1 to 2 eV too narrow, and can close."], "caution": "Some of these results are doubtful; see the notes after them.", "values": {"surface_energy_J_per_m2": null, "ionisation_energy_eV": null, "electron_affinity_eV": null}, "structure": {"cell": {"a": 4.79, "c": 9.139}, "sites": [["Ag", "2b", 0, 0, 0.25], ["V", "2c", 0.5, 0.5, 0], ["F", "4i", 0.236, 0.236, 0], ["F", "8o", 0.3128, 0.3128, 0.3624]], "relaxed_in": "r²SCAN", "starting_structure": "a guess, made by putting other elements into another crystal's structure, and relaxing or resizing it with learned potentials", "slab": {"atoms": 64, "thickness_A": 18.3, "surface_cell": {"a": 4.79, "b": 9.58, "gamma": 90.0}}}, "ground_state": {"method": "r²SCAN", "program": "dft", "energy_above_hull_meV_per_atom": 7, "magnetic_order": "none"}, "notes_on_the_results": {"notes": ["More than 3.5 Å below the face, neighbouring atoms move 0.6 Å against each other as the slab relaxes, so it may no longer be a piece of this crystal. So its figures are unreliable, and none is given as a value.", "The remaining notes are on the crystal's structure and ground state.", "The crystal lies 7 meV per atom above another structure of this formula, one from Alexandria in space group R-3."], "on_the_method": {"known_error": "None applies, since it gives no value."}}, "run_times": {"this_property": ["The learned potential PET-OMat, first guess at the structure, which DFT may not use (16 atoms): 12 s on 4 vCPUs (AMD EPYC).", "The learned potential PET-OMat, screening and relaxations of candidate slabs, 3 runs (at most 128 atoms): from 3.6 min (1 face) to 11 min (13 faces) on 16 vCPUs, summing to 21 min.", "r²SCAN relaxation in a fixed cell, 5 runs (cell with vacuum): from 61 s (64 atoms, 8 k-points, 9 steps) to 8.3 min (160 atoms, 4 k-points, 13 steps) on 16 vCPUs, summing to 14 min.", "r²SCAN single point, 5 runs (cell with vacuum): from 24 s (64 atoms, 15 k-points) to 1.7 min (160 atoms, 6 k-points) on 16 vCPUs (Intel Xeon), summing to 6.1 min.", "r²SCAN single point, 4 runs: from 13 s (16 atoms, 80 k-points) to 40 s (64 atoms, 3 k-points, cell with vacuum) on 4 vCPUs (Intel Xeon), summing to 1.7 min.", "r²SCAN single point with band energies, 2 runs (cell with vacuum): 1.8 min (96 atoms, 10 k-points, bands at 18 k-points) and 3.6 min (160 atoms, 6 k-points, bands at 12 k-points) on 16 vCPUs (Intel Xeon).", "r²SCAN single point with band energies, 2 runs (16 atoms, bands at 1 k-point): 11 s (75 k-points) and 12 s (64 k-points) on 4 vCPUs (Intel Xeon).", "HSE06 single point with band energies (16 atoms, 64 k-points, bands at 2 k-points): 33 s on 16 vCPUs (AMD EPYC).", "HSE06 single point (64 atoms, 3 k-points, cell with vacuum): 1.9 min on 16 vCPUs (Intel Xeon).", "Together these used 13 vCPU-hours.", "These runs were for 3 cuts of its faces together."]}}